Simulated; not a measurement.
{"formula": "Mo5Ge3", "space_group": "I4/mcm", "property": "dilute substitutional solute", "of": {"solute": "As"}, "method": {"name": "r²SCAN supercell, relaxed in a fixed cell and corrected for its strain", "program": "dft", "known_error": "In pure non-magnetic metals, plain r²SCAN missed 22 measured heats of solution by 0.13 eV on average and up to 0.5, 32 changes of volume by 0.6 Å³ and up to 3.8, with transition metals' the worst, and 18 bindings with a vacancy by 0.07 eV and up to 0.2, and all three heats at saturation were 0.3 to 0.7 eV too high; no compound was checked."}, "notes": ["One atom of As took the place of one of Ge or Mo in a supercell of 48 atoms that repeats every 9.8 Å, and the atoms were relaxed in the fixed cell. Each of four unlike sites was calculated.", "An element's sites are numbered in the order in which the structure lists them."], "structure": {"cell": {"a": 9.847, "c": 4.958}, "sites": [["Mo", "4b", 0, 0.5, 0.25], ["Mo", "16k", 0.0775, 0.23, 0], ["Ge", "4a", 0, 0, 0.25], ["Ge", "8h", 0.1678, 0.6678, 0]], "relaxed_in": "r²SCAN", "starting_structure": "a calculated one from the Materials Project"}, "values": {"replaces": "Ge", "site": ["Ge", "8h", 0.1678, 0.6678, 0], "heat_of_solution_from_its_element_eV": 0.14, "chemical_potential_of_the_replaced_atom_for_that_heat_from_its_element_eV": -0.14, "heat_of_solution_at_saturation_eV": 0.65, "change_of_volume_Å3_per_solute_atom": -0.2}, "ground_state": {"method": "r²SCAN", "program": "dft", "energy_above_hull_meV_per_atom": 47, "magnetic_order": "none"}, "notes_on_the_results": {"notes": ["Its heat of solution on Ge2 is 0.14 eV, counted from black As (space group Cmce, not its usual form). By these energies the host lies above a mixture of other phases, and so can't grow in equilibrium. The conditions that those would set stand in for its growth, with a chemical potential, counted from the element at 0 K, of −0.14 eV for Ge. The heat would be 0.41 eV on Ge1, 1.48 eV on Mo2 and 1.52 eV on Mo1. At saturation the heat on Ge2 is 0.65 eV, with chemical potentials, counted from the elements at 0 K, of −0.51 eV for As and −0.14 eV for Ge, in equilibrium with solid MoGe₂ from the Materials Project, solid Mo₃Ge from the Materials Project and solid Mo₅As₄ from the Materials Project. The higher the heat at saturation, the less dissolves. The host lies 47 meV per atom above its competing phases of other formulas, and is taken as level with them for the chemical potentials, which is a convention: setting them by the host and some of those phases could move a heat by many times that much.", "With the As on Ge2, relaxing moves the nearest atoms: 10 Mo by under 0.01 Å on average. The As stays on the site, and as nearest neighbours has 10 Mo at 2.57 to 2.83 Å. By the cell's stress and the host's bulk modulus, each atom of As would hardly change the crystal's volume, by −0.2 Å³. This state has no moments, and no run started with one on the solute.", "On Ge1 the As would change the volume by +0.1 Å³, and has 2 Ge at 2.51 Å and 8 Mo at 2.68 Å. On Mo2 it would change the volume by +4.4 Å³, and has 6 Ge at 2.52 to 3.04 Å and 5 Mo at 2.53 to 2.72 Å. On Mo1 it would change the volume by +3.5 Å³, ends 0.74 Å off the site, and has 6 Mo at 2.47 to 2.77 Å and 3 Ge at 2.51 to 2.74 Å.", "No site between the atoms was calculated. Each cell was relaxed again after the As had been pushed 0.3 Å off its place, so that no symmetry could hold it. That lowered the cell's energy by 0.39 eV for the lone As on Mo1, and the results above are for that form. A lower form may still have been missed. Zero-point motion and the entropy of vibrations are left out."]}, "run_times": {"this_property": ["Choice of a supercell: 2 s on 16 vCPUs (AMD EPYC).", "r²SCAN single point (16 atoms, 600 k-points): 4.1 min on 4 vCPUs (Intel Xeon 6975P-C).", "r²SCAN single point, 12 runs: from 38 s (48 atoms, 3×3×3 k-mesh, spin-polarised) to 3.6 min (48 atoms, 200 k-points) on 16 vCPUs, summing to 15 min.", "r²SCAN relaxation in a fixed cell, 13 runs (48 atoms, 3×3×3 k-mesh): from 20 s (4 steps) to 86 s (6 steps) on 16 vCPUs (AMD EPYC), summing to 10 min.", "Together these used 7.0 vCPU-hours.", "Its runs, timed or not, include those on the perfect crystal, but not any shared ones behind its elements' energies and its competing phases."]}}